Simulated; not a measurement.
{"formula": "Ag2GeTe2Se", "space_group": "Cmc2_1", "property": "band gap under pressure", "method": {"name": "r²SCAN+rVV10, from cells of slightly less and more volume with the shape and atoms relaxed, at 0 K", "program": "dft", "known_error": "In our tests of r²SCAN on nine mostly stiff crystals without moments, the gap's dE/d ln V was on average 1.0 eV from the measured one and its dE/dP 7 meV per GPa, though a soft crystal's error per GPa can be many times that."}, "notes": ["The slopes leave out spin–orbit coupling, which can change them.", "The remaining notes are on the crystal's structure and ground state.", "r²SCAN+rVV10 puts Cu's and Ag's filled d levels too high, so such a compound's gap is typically 0.6 to 1.1 eV too narrow, and can close."], "values": {"gap_slope_with_pressure_meV_per_GPa": 33.0, "gap_slope_with_log_volume_eV": -1.59, "least_direct_gap_slope_with_log_volume_eV": -1.62, "hydrostatic_bulk_modulus_GPa": 48.1}, "structure": {"cell": {"a": 13.163, "b": 7.478, "c": 7.023}, "sites": [["Ag", "8b", 0.1513, 0.165, 0], ["Ge", "4a", 0, 0.3503, 0.4902], ["Te", "8b", 0.1616, 0.1884, 0.3897], ["Se", "4a", 0, 0.3504, 0.851]], "relaxed_in": "r²SCAN+rVV10", "starting_structure": "a calculated one from the Alexandria database"}, "ground_state": {"method": "r²SCAN+rVV10", "program": "dft", "energy_above_hull_meV_per_atom": 44, "band_gap_eV": 0.18, "band_gap_with_spin_orbit_eV": 0.16, "magnetic_order": "none"}, "notes_on_the_results": {"notes": ["With 1% less and more volume (steps of 0.01 in ln V), and the shape and atoms relaxed, the pressure changes by +0.49 and −0.47 GPa, which is a bulk modulus of 48.1 GPa. Each 1% of volume changes a by 0.35%, b by 0.34% and c by 0.31%.", "The r²SCAN+rVV10 gap changes by +17 meV when squeezed and by −15 meV when stretched, so dE/d ln V is −1.59 eV and dE/dP is 33.0 meV per GPa.", "The least direct gap changes by +17 meV when squeezed and by −15 meV when stretched, so its dE/d ln V is −1.62 eV and its dE/dP is 33.7 meV per GPa."]}, "run_times": {"this_property": ["r²SCAN+rVV10 relaxation in a fixed cell, 6 runs (12 atoms, 120 k-points): from 19 s (1 step) to 54 s (5 steps) on 16 vCPUs (AMD EPYC), summing to 3.5 min.", "r²SCAN+rVV10 single point with band energies, 3 runs (12 atoms, 72 k-points): from 24 s to 27 s (both of those: bands at 86 k-points) on 16 vCPUs (AMD EPYC), summing to 78 s.", "Together these used 77 vCPU-minutes."]}}